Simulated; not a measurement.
{"formula": "YCo6P4", "space_group": "P-6m2", "property": "Bader charges", "method": {"name": "r²SCAN, with Bader's analysis of the density", "program": "our DFT code", "known_error": "In our tests on over 100 crystals, our DFT code's and VASP's mean charges of an element differed by 0.01 e in the median, and by about 0.3 e at most, in perchlorates, where our DFT code's match a calculation with all the electrons."}, "notes": ["Sites are numbered by element in the order of the structure's list, and are given only where an element's atoms differ by 0.05 e or more.", "A Bader charge is not an oxidation state: in a salt it's usually smaller, and in an alloy it also counts how the atoms share the space.", "Our own script averages the atoms' charges, and gives any maximum of the density on a bond between two like atoms of a non-metal or metalloid to those atoms.", "Electrons between the atoms, as in an electride, count as an atom's unless the density has a maximum there.", "The remaining notes are on the crystal's structure and ground state.", "r²SCAN puts the magnetic metals Cr, Fe and Co too low in energy beside many of their compounds, so one that has been made can seem unstable, most of all where that element is among its competing phases.", "r²SCAN can give a metal moments that are too large, or that the real one lacks, and can choose the wrong order."], "values": {"mean_charges_e": {"Y": 1.71, "Co": 0.15, "P": -0.65}, "charges_of_unlike_sites_e": {"Co1": 0.23, "Co2": 0.07, "P1": -0.58, "P2": -0.67}, "mean_basin_volumes_Å3": {"Y": 12.6, "Co": 10.2, "P": 13.8}}, "structure": {"cell": {"a": 6.495, "c": 3.528}, "sites": [["Y", "1a", 0, 0, 0], ["Co", "3j", 0.533, 0.467, 0], ["Co", "3k", 0.203, 0.797, 0.5], ["P", "1c", "1/3", "2/3", 0], ["P", "3k", 0.8098, 0.1902, 0.5]], "relaxed_in": "r²SCAN", "starting_structure": "a calculated one from the Alexandria database"}, "ground_state": {"method": "r²SCAN", "program": "our DFT code", "energy_above_hull_meV_per_atom": 33, "magnetic_order": "antiferromagnetic"}, "run_times": {"this_property": ["Our DFT code, r²SCAN single point with Bader charges (22 atoms, 448 k-points, spin-polarised): 4.3 min on 16 vCPUs (AMD EPYC)."]}}